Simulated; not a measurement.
{"formula": "Ca2Au3Sb", "space_group": "Pmm2", "property": "electric field gradients and quadrupole couplings", "method": {"name": "r²SCAN", "program": "dft", "known_error": "These runs use's own PAW data, which differ from the ground state's."}, "notes": ["The gradients are for atoms at rest. Vzz is the tensor's principal value of largest size. A coupling is the size of eQVzz/h, for the isotope's tabulated quadrupole moment Q (Stone, IAEA, INDC(NDS)-0833, 2021). A site's number counts its element's sites in the structure's order.", "Spin–orbit coupling is left out, which can move the gradients at and beside Au and Sb. In our tests it moved some heavy elements' by next to nothing, and Bi's in Bi₂Se₃ by over half."], "caution": "Some of these results are doubtful; see the notes after them.", "structure": {"cell": {"a": 3.555, "b": 4.639, "c": 8.463}, "sites": [["Ca", "1a", 0, 0, 0], ["Ca", "1b", 0, 0.5, 0.4511], ["Au", "1c", 0.5, 0, 0.3106], ["Au", "1c", 0.5, 0, 0.6337], ["Au", "1d", 0.5, 0.5, 0.1351], ["Sb", "1d", 0.5, 0.5, 0.8035]], "relaxed_in": "r²SCAN", "starting_structure": "a calculated one, made by putting other elements into a structure from the Materials Project or the Crystallography Open Database and relaxing it with the learned potential PET-OMat"}, "values": {"sites": {"Ca1": {"Vzz_1e21_V_per_m2": 0.09, "asymmetry": 0.16, "isotope": "43Ca", "quadrupole_coupling_size_MHz": 0.087, "highest_NQR_line_MHz": 0.019}, "Ca2": {"Vzz_1e21_V_per_m2": -0.77, "asymmetry": 0.79, "isotope": "43Ca", "quadrupole_coupling_size_MHz": 0.762, "highest_NQR_line_MHz": 0.152}, "Au1": {"Vzz_1e21_V_per_m2": 36.1, "asymmetry": 0.58, "Vzz_axis": "along a", "isotope": "197Au", "quadrupole_coupling_size_MHz": 478, "highest_NQR_line_MHz": 252}, "Au2": {"Vzz_1e21_V_per_m2": 38.2, "asymmetry": 0.15, "Vzz_axis": "along a", "isotope": "197Au", "quadrupole_coupling_size_MHz": 506, "highest_NQR_line_MHz": 254}, "Au3": {"Vzz_1e21_V_per_m2": 30.9, "asymmetry": 0.03, "Vzz_axis": "along a", "isotope": "197Au", "quadrupole_coupling_size_MHz": 409, "highest_NQR_line_MHz": 205}, "Sb": {"Vzz_1e21_V_per_m2": -14.8, "asymmetry": 0.96, "isotope": "121Sb", "quadrupole_coupling_size_MHz": 194, "highest_NQR_line_MHz": 51.6}}}, "ground_state": {"method": "r²SCAN", "program": "dft", "energy_above_hull_meV_per_atom": 50, "magnetic_order": "none"}, "notes_on_the_results": {"notes": ["By Löwdin's projections in the DFT code, Au1's d orbitals hold 9.72 electrons, and dxy + dx²−y² − (dxz + dyz)/2 − dz² is −0.03, with z along the axis of Vzz; Au2's d orbitals hold 9.72 electrons, and dxy + dx²−y² − (dxz + dyz)/2 − dz² is −0.06, with z along the axis of Vzz; Au3's d orbitals hold 9.70 electrons, and dxy + dx²−y² − (dxz + dyz)/2 − dz² is −0.04, with z along the axis of Vzz. These counts move charge from anions to cations, so they compare only between sites with like neighbours, and to about 0.03 electron. A positive imbalance makes Vzz more positive, but uneven p orbitals, which aren't counted, often outweigh it.", "The gradient at Au1, Au2 and Au3 is less sure than the known error says. Those of linear gold(I) were 11 to 38% too small, and those of square-planar gold(III) up to 1.9 mm/s off, most of all where the measured one is near zero.", "At Ca1, Ca2 and Sb, a coarser mesh of k-points may change the gradient by up to a quarter, or by 0.04 × 10²¹ V/m² where it is small.", "Where the asymmetry is near 1, Vzz's sign and axis say little.", "The remaining notes are on the crystal's structure and ground state.", "Another structure of this formula, one from Alexandria in space group Fmmm, lies 10 meV per atom below the crystal."]}, "run_times": {"this_property": ["r²SCAN single point with electric field gradients (6 atoms, 2,856 k-points): 1.7 min on 4 vCPUs (Intel Xeon).", "r²SCAN single point with electric field gradients on a coarser k-mesh as a check (6 atoms, 1,300 k-points): 98 s on 4 vCPUs (Intel Xeon).", "r²SCAN single point (6 atoms, 630 k-points): 38 s on 4 vCPUs (AMD EPYC).", "Together these used 16 vCPU-minutes."]}}